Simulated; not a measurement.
{"formula": "Al3Te3I", "space_group": "Pnma", "property": "lattice thermal conductivity", "of": {"temperature_K": 300}, "method": {"name": "the phonons' Boltzmann equation with three-phonon, four-phonon and isotope scattering, and wave-like tunnelling between branches, on forces from r²SCAN+rVV10", "program": "The DFT code, phono3py 4.13 and FourPhonon 1.3, with our own scripts for the force constants", "known_error": "In our test of r²SCAN+rVV10 near 300 K on 14 crystals of layers or chains, and none of molecules, it was typically a factor of 1.4 from the measured value, and mostly too high."}, "notes": ["The conductivity is a mean over directions, for the perfect lattice as it is at 0 K, whether or not that survives to this temperature.", "The force constants were fitted to the forces in 50 randomly displaced supercells, with Born charges found by perturbation theory with r²SCAN.", "Across weak bonds the value is the least sure: in three layered crystals, other random supercells moved it by 11 to 24%, and the ratio of the best direction to the worst by up to 37%.", "The strongest bonds set the cubic forces' share, which says little of a loosely held atom.", "The carriers' medians are weighted by the heat that each mode carries, and that of the free path needn't be the product of the other two. These medians follow whichever modes still carry the heat, so more scattering can raise them.", "The carriers' speed along a direction is only its part that way, and the figures that name no direction are of the mean.", "Branches are counted from the lowest at each wavevector.", "The phonons' mesh has 195 wavevectors, and a listed mode's share of the heat is that of all its equivalent wavevectors together. The modes nearest Γ also stand for the longer waves that the mesh misses, so their shares, and those of the lowest frequencies, depend on the mesh.", "Tunnelling between branches is in the conductivity, and is left out of the shares of the heat and of the medians.", "The grains' walls are taken to scatter every phonon. The values by axis within one grain include tunnelling.", "An element's sites are numbered in the order in which the structure lists them.", "Wavevectors q are in the reciprocal axes of the conventional cell.", "The values leave out spin–orbit coupling.", "The remaining notes are on the crystal's structure and ground state.", "The gap in r²SCAN+rVV10 is typically 20 to 30% too narrow, by our tests."], "values": {"conductivity_W_per_m_K": 2.4, "conductivity_by_axis_W_per_m_K": {"a": 0.66, "b": 6.1, "c": 0.48}, "isotopically_pure_conductivity_W_per_m_K": 2.5, "conductivity_in_100_nm_grains_W_per_m_K": 1.8, "conductivity_by_axis_within_one_100_nm_grain_W_per_m_K": {"a": 0.45, "b": 4.7, "c": 0.32}, "frequency_below_which_heat_is_carried_in_100_nm_grains_cm-1": {"50%": 54, "90%": 98}, "percent_of_heat_by_the_lowest_three_branches_in_100_nm_grains": 21, "lattice_thermal_diffusivity_mm2_per_s": 2.1, "isochoric_heat_capacity_MJ_per_m3_K": 1.16, "heat_carriers": {"median_free_path_nm": 22, "median_speed_km_per_s": 1.3, "median_lifetime_ps": 15, "percent_of_heat_capacity_that_carries_half_the_heat": 4.2}, "heat_carriers_along_the_best_direction": {"median_speed_km_per_s": 1.3, "median_lifetime_ps": 15, "percent_of_heat_capacity_that_carries_half_the_heat": 4.7}, "heat_carriers_along_the_worst_direction": {"median_speed_km_per_s": 0.91, "median_lifetime_ps": 27, "percent_of_heat_capacity_that_carries_half_the_heat": 0.21}, "frequency_below_which_heat_is_carried_cm-1": {"50%": 47, "90%": 92}, "percent_of_heat_by_frequency_cm-1": {"0 to 20": 15, "20 to 40": 30, "40 to 60": 18, "60 to 80": 22, "80 to 100": 10, "100 to 120": 1, "over 120": 4}, "percent_of_heat_by_branch": {"1": 11, "2": 9, "3": 8, "4": 4, "5": 6, "6": 3, "7 to 84": 58}, "modes_that_carry_the_most_heat": [{"branch": 5, "at": "q = (0, 1/13, 1/3)", "equivalent_wavevectors": 4, "frequency_cm-1": 25, "speed_km_per_s": 3.1, "lifetime_ps": 40, "percent_of_heat": 2.4}, {"branch": 3, "at": "q = (0, 1/13, 0)", "equivalent_wavevectors": 2, "frequency_cm-1": 23, "speed_km_per_s": 3.4, "lifetime_ps": 55, "percent_of_heat": 2.3}, {"branch": 5, "at": "q = (1/5, 1/13, 1/3)", "equivalent_wavevectors": 8, "frequency_cm-1": 27, "speed_km_per_s": 2.4, "lifetime_ps": 22, "percent_of_heat": 1.5}, {"branch": 1, "at": "q = (1/5, 1/13, 1/3)", "equivalent_wavevectors": 8, "frequency_cm-1": 14, "speed_km_per_s": 1.6, "lifetime_ps": 39, "percent_of_heat": 1.3}, {"branch": 1, "at": "q = (0, 1/13, 0)", "equivalent_wavevectors": 2, "frequency_cm-1": 10, "speed_km_per_s": 1.9, "lifetime_ps": 67, "percent_of_heat": 1.1}, {"branch": 2, "at": "q = (1/5, 1/13, 0)", "equivalent_wavevectors": 4, "frequency_cm-1": 15, "speed_km_per_s": 1.8, "lifetime_ps": 50, "percent_of_heat": 1.0}, {"branch": 1, "at": "q = (0, 1/13, 1/3)", "equivalent_wavevectors": 4, "frequency_cm-1": 13, "speed_km_per_s": 1.8, "lifetime_ps": 43, "percent_of_heat": 0.9}, {"branch": 4, "at": "q = (1/5, 1/13, 0)", "equivalent_wavevectors": 4, "frequency_cm-1": 24, "speed_km_per_s": 2.2, "lifetime_ps": 27, "percent_of_heat": 0.9}], "heat_capacity_weighted_anharmonic_linewidth_percent_of_frequency": 0.91, "cubic_forces_at_classical_thermal_displacements_percent_of_harmonic": 18, "four_phonon_percent_of_heat_carrying_phonons_scattering": 14, "tunnelling_percent_of_conductivity": 2}, "structure": {"cell": {"a": 11.303, "b": 4.107, "c": 19.886}, "sites": [["Al", "4c", 0.0481, 0.25, 0.1008], ["Al", "4c", 0.1651, 0.25, 0.6324], ["Al", "4c", 0.169, 0.25, 0.9924], ["Te", "4c", 0.0923, 0.25, 0.8657], ["Te", "4c", 0.177, 0.25, 0.4996], ["Te", "4c", 0.2258, 0.25, 0.1904], ["I", "4c", 0.4521, 0.25, 0.8313]], "relaxed_in": "r²SCAN+rVV10", "starting_structure": "a measured one from the Crystallography Open Database"}, "ground_state": {"method": "r²SCAN+rVV10", "program": "dft", "energy_above_hull_meV_per_atom": 0, "magnetic_order": "none"}, "notes_on_the_results": {"notes": ["The conductivity would be 24% higher without four-phonon scattering, and 11% lower in the relaxation-time approximation.", "Our own correction for the longest sound waves, which phono3py's mesh samples poorly, gives 7% of the conductivity.", "By the fitted force constants, the lowest optical mode at Γ is 19 cm⁻¹, moving the atoms mostly along b, with 76% of its kinetic energy on Te (29% on Te2 and 28% on Te1) and 16% on Al; and the lowest mode of the waves that double the cell, at q = (0, 0, 1/2), is 12 cm⁻¹, moving the atoms mostly along b, with 66% of its kinetic energy on Te (23% on Te2 and 23% on Te1), 19% on I and 14% on Al. Under 40 cm⁻¹ the fit can be off by tens of cm⁻¹, and can hide a weak instability. A mode can be low because its atoms are heavy, so these shares needn't show which atom is held most loosely.", "A separate calculation of its harmonic spectrum, by frozen waves, found no imaginary mode at its own wavevectors."]}, "run_times": {"this_property": ["Drawing of randomly displaced supercells: 2 s on 4 vCPUs (AMD EPYC).", "r²SCAN+rVV10 single point, 54 runs: from 12 s (84 atoms, 1 k-point) to 68 s (140 atoms, 2 k-points) on 16 vCPUs, summing to 28 min.", "r²SCAN DFPT permittivity and Born charges with their ground state (28 atoms, 20 k-points, 80-point k-mesh for the density and further k-points of its own for the field's response): 6.9 min on 16 vCPUs (Intel Xeon).", "phono3py and FourPhonon, phonon Boltzmann transport with three-phonon scattering and randomly sampled four-phonon processes, after a fit of force constants to given forces (28 atoms, 195 three-phonon q-points): 7.6 min on 16 vCPUs (AMD EPYC).", "Together these used 11 vCPU-hours."]}}